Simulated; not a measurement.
{"formula": "Na5InO4", "space_group": "Pbca", "property": "effective masses", "method": {"name": "r²SCAN without spin–orbit coupling or phonons, as the bare bands' conductivity masses, averaged over each edge's carriers at 300 K", "program": "The DFT code and BoltzTraP2 26.3.1", "known_error": "We have no test on bands as narrow as its holes', whose masses depend strongly on the functional, and whose real carriers often hop as small polarons, while in our tests the electrons' masses of 12 semiconductors were 8% off HSE06's."}, "notes": ["A carrier's mass is the harmonic mean over directions.", "The distance to the next band is the least at one k-point, among the states within 0.1 eV of the edge.", "A density-of-states mass gives the effective density of states at 300 K, and can lie under the conductivity mass where a band isn't parabolic.", "The remaining notes are on the crystal's structure and ground state.", "The gap of an oxide of Zn, Cd, In or tetravalent Sn in r²SCAN is often half the real one."], "caution": "Some of these results are doubtful; see the notes after them.", "values": {"electron_mass_mₑ": 0.39, "electron_density_of_states_mass_mₑ": 0.38, "effective_density_of_conduction_states_at_300_K_per_cm3": 5.9e+18, "conduction_bottom_at": "Γ", "distance_to_the_next_conduction_band_eV": 1.43, "hole_mass_mₑ": 39, "hole_masses_by_direction_mₑ": {"along c": 38, "along a": 39, "along b": 40}, "hole_density_of_states_mass_mₑ": 24, "effective_density_of_valence_states_at_300_K_per_cm3": 2.9e+21, "valence_top_at": "Γ", "distance_to_the_next_valence_band_eV": 0.0}, "structure": {"cell": {"a": 10.526, "b": 10.728, "c": 10.664}, "sites": [["Na", "8c", 0.0952, 0.1472, 0.1249], ["Na", "8c", 0.1032, 0.6616, 0.881], ["Na", "8c", 0.1323, 0.6184, 0.1502], ["Na", "8c", 0.1425, 0.103, 0.3871], ["Na", "8c", 0.1668, 0.6176, 0.6068], ["In", "8c", 0.1153, 0.1215, 0.8527], ["O", "8c", 0.0005, 0.2438, 0.9569], ["O", "8c", 0.0104, 0.5118, 0.7475], ["O", "8c", 0.2322, 0.2432, 0.753], ["O", "8c", 0.2376, 0.0439, 0.9856]], "relaxed_in": "r²SCAN", "starting_structure": "a calculated one from the Materials Project"}, "ground_state": {"method": "r²SCAN", "program": "dft", "energy_above_hull_meV_per_atom": 0, "magnetic_order": "none"}, "notes_on_the_results": {"notes": ["A check of the slopes at some points suggests that the interpolation makes the holes about 13% too heavy."]}, "run_times": {"this_property": ["r²SCAN single point with band energies, 7 runs (80 atoms, 3×3×3 k-mesh): from 18 s (bands at 1 k-point) to 5.3 min (bands at 320 k-points) on 16 vCPUs, summing to 16 min.", "BoltzTraP2, band interpolation and Boltzmann transport (80 atoms, 45 bands, 196 irreducible k-points): 9 s on 4 vCPUs (AMD EPYC).", "Together these used 4.3 vCPU-hours."]}}